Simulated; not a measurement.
{"material": "amorphous Nb₄₅Te₅₅ oxide", "family": "optical oxide films and glasses", "design": {"base": "Te", "second": "Nb", "second_percent": 45, "third": null, "third_percent": 0, "fourth": null, "fourth_percent": 0}, "nominal_atomic_percent": {"Nb": 13.95, "O": 68.99, "Te": 17.05}, "method": "One cell of this glass, which learned potentials quenched from the melt and DFT then relaxed. One cell's values scatter about the glass's. Springs kept the hot anions from pairing. So fast a quench leaves more disorder than a real glass has, and the composition may really crystallise or unmix. VASP then calculated the cells in r²SCAN+rVV10 at one k-point, without spin. A cell counts as relaxed if no force is over 0.15 eV/Å. A learned potential proposes how the ions follow a strain or a field, and directions in which it slides are pinned. That can leave one cell's modulus a fifth too high. The moduli are Voigt's averages, an upper bound. Neighbours are counted within 1.32 times the cation's usual distance to its three nearest anions, and their means are over the cations. The mean bond length averages each kind of bond's median. The formation energy is from the elements' crystals and molecules, whose runs had their own cutoff and k-meshes, with no correction. The electrons' responses are plain r²SCAN's. The spectrum is of independent electrons on a finer mesh, with the empty bands raised by HSE06's shift. Tauc's line is fitted where α is 30,000 to 200,000 per cm, and no gap is given where it ends well below the cells' lowest transitions. The index is at 633 nm, from ε∞ in a finite field, with that spectrum's dispersion.", "check_against_measurements": {"summary": "Against measurements on dense films and bulk glasses of oxides and oxynitrides, this method's mean error, and its root-mean-square error in a change, were: density 1% low and 5% (45 cases); Young's modulus 18% low and 21% (29 cases); index 1% high and 3% (34 cases); dielectric constant κ 3% low and 37% (76 cases); Tauc gap 13% low and 23% (31 cases, and 1 with no value). Over amorphous materials of all sorts, they were 1% high and 2% for 50 bond lengths, and 1% high and 13% for 53 coordination numbers. No formation energy or thermal conductivity was compared.", "properties": {"density": {"bar": "met", "least_change_taken_as_resolved": "12%"}, "Young's modulus": {"bar": "missed, with an error in a change of 21% (23% among films), against a bar of 11% and 64% for predicting no change", "least_change_taken_as_resolved": "26%"}, "refractive index": {"bar": "missed, with an error in a change of 4.1% among films, against a bar of 3.5% and 19% for predicting no change", "least_change_taken_as_resolved": "7%"}, "dielectric constant κ": {"bar": "missed, with an error in a change of 37% (45% among films), against a bar of 15% and 90% for predicting no change", "least_change_taken_as_resolved": "57%"}, "Tauc gap": {"bar": "missed, with an error in a change of 23%, against a bar of 9% and 39% for predicting no change", "least_change_taken_as_resolved": "26%"}, "mean bond length": {"bar": "missed, with an error in a change of 2.7% among films, against a bar of 2% and 22% for predicting no change", "least_change_taken_as_resolved": "4%"}, "mean coordination number": {"bar": "missed, with an error in a change of 13% (15% among films), against a bar of 10% and 69% for predicting no change", "least_change_taken_as_resolved": "17%"}}}, "atoms_in_the_cell": {"Nb": 14, "O": 69, "Te": 17}, "density_g_per_cm3": 5.191, "youngs_modulus_gpa": 59.188, "mean_coordination": 4.839, "mean_bond_length_angstrom": 1.963, "formation_energy_ev_per_atom": -1.966, "static_dielectric_constant": 22.451, "refractive_index": 2.226, "tauc_gap_ev": 3.516, "bulk_modulus_gpa": 42.826, "shear_modulus_gpa": 23.308, "electronic_dielectric_constant": 4.666, "hse06_gap_between_levels_at_gamma_ev": 3.751, "failures": [], "structure_from_the_learned_potential": {"cubic_cell_side_angstrom": 11.263, "positions_angstrom": {"Nb": [[1.434, 7.327, 8.832], [3.573, 10.352, 2.829], [3.923, 8.163, 0.405], [5.313, 2.039, 1.613], [7.187, 7.501, 8.527], [9.202, 0.768, 8.425], [0.261, 0.484, 3.536], [10.886, 2.418, 11.257], [10.997, 8.039, 3.791], [0.299, 4.854, 6.697], [6.364, 10.917, 10.445], [9.511, 8.741, 9.99], [0.453, 4.282, 3.027], [7.254, 2.285, 6.175]], "O": [[6.844, 3.246, 1.908], [0.582, 0.959, 0.778], [0.36, 6.581, 2.672], [4.76, 2.43, 3.479], [0.07, 9.642, 3.011], [7.395, 9.775, 3.541], [7.942, 5.8, 0.982], [4.88, 10.914, 4.163], [0.27, 8.549, 9.89], [8.812, 2.709, 7.501], [10.05, 5.912, 5.724], [0.162, 3.971, 0.754], [0.747, 4.652, 4.802], [1.758, 11.153, 9.589], [6.436, 3.202, 8.369], [5.788, 7.319, 0.457], [9.609, 0.556, 3.139], [4.807, 8.639, 2.382], [0.839, 3.094, 6.98], [5.294, 8.012, 8.409], [6.979, 10.015, 0.756], [7.649, 7.859, 6.858], [1.053, 7.571, 5.166], [9.605, 9.934, 8.02], [7.768, 5.443, 7.474], [9.043, 7.08, 9.326], [9.756, 2.421, 9.662], [4.257, 3.249, 0.858], [1.477, 5.797, 10.007], [2.172, 4.366, 2.371], [8.188, 3.906, 5.305], [9.312, 2.257, 0.989], [6.661, 5.83, 9.647], [7.577, 9.088, 9.55], [4.275, 9.888, 6.576], [3.479, 6.139, 0.659], [5.644, 6.066, 3.789], [2.844, 8.007, 10.129], [10.355, 4.799, 8.211], [8.001, 0.422, 9.798], [11.062, 0.844, 7.904], [1.669, 5.797, 7.409], [3.692, 3.04, 7.47], [4.43, 0.29, 1.704], [0.21, 2.435, 3.273], [5.633, 10.788, 8.651], [9.8, 4.781, 2.687], [3.017, 6.651, 3.51], [9.439, 8.383, 0.482], [9.259, 7.44, 2.977], [7.579, 1.559, 4.579], [0.296, 0.27, 5.25], [2.124, 0.243, 3.072], [5.623, 8.398, 4.944], [2.489, 8.278, 7.626], [3.499, 4.375, 4.896], [7.349, 0.879, 2.104], [4.791, 9.575, 10.743], [5.673, 3.514, 5.825], [1.154, 2.621, 9.772], [5.794, 1.265, 11.064], [10.267, 10.779, 10.417], [2.805, 9.234, 4.324], [5.54, 1.126, 6.194], [2.732, 9.234, 1.389], [9.987, 8.831, 5.33], [4.133, 4.663, 9.728], [8.01, 0.579, 7.023], [11.1, 7.654, 7.629]], "Te": [[9.788, 6.313, 1.48], [4.101, 2.452, 5.346], [0.791, 10.486, 11.044], [6.237, 5.523, 0.197], [4.975, 4.335, 7.944], [8.678, 4.113, 8.803], [4.128, 9.545, 8.506], [2.661, 4.644, 11.017], [1.492, 1.642, 8.205], [6.327, 7.865, 3.258], [8.201, 5.776, 5.604], [8.426, 2.398, 2.757], [4.015, 5.031, 3.174], [8.35, 10.456, 2.066], [5.902, 10.374, 5.643], [11.016, 9.376, 6.833], [2.984, 7.623, 5.205]]}}, "structure_relaxed_by_dft": {"cubic_cell_side_angstrom": 11.353, "positions_angstrom": {"Nb": [[1.435, 7.424, 8.884], [3.592, 10.422, 2.843], [3.951, 8.235, 0.385], [5.352, 2.06, 1.648], [7.264, 7.532, 8.628], [9.276, 0.782, 8.504], [0.255, 0.479, 3.535], [10.993, 2.447, 11.332], [11.06, 8.112, 3.821], [0.281, 4.86, 6.768], [6.428, 10.997, 10.545], [9.57, 8.836, 10.06], [0.448, 4.298, 3.065], [7.347, 2.266, 6.201]], "O": [[6.921, 3.243, 1.859], [0.521, 0.944, 0.759], [0.336, 6.668, 2.684], [4.855, 2.439, 3.526], [0.03, 9.728, 3.047], [7.414, 9.898, 3.556], [7.989, 5.917, 1.046], [4.885, 10.988, 4.214], [0.277, 8.653, 9.931], [8.853, 2.71, 7.603], [10.106, 5.922, 5.812], [0.174, 3.987, 0.762], [0.704, 4.657, 4.859], [1.737, 11.259, 9.67], [6.472, 3.237, 8.48], [5.829, 7.394, 0.477], [9.702, 0.584, 3.075], [4.827, 8.712, 2.392], [0.869, 3.113, 7.096], [5.357, 8.074, 8.512], [7.069, 10.091, 0.756], [7.696, 7.869, 6.943], [1.056, 7.649, 5.176], [9.676, 10.021, 8.054], [7.843, 5.459, 7.577], [9.128, 7.158, 9.386], [9.826, 2.422, 9.746], [4.281, 3.251, 0.892], [1.549, 5.854, 10.047], [2.164, 4.466, 2.422], [8.265, 3.922, 5.427], [9.375, 2.301, 0.969], [6.732, 5.888, 9.787], [7.645, 9.153, 9.632], [4.369, 9.94, 6.647], [3.533, 6.197, 0.636], [5.67, 6.153, 3.678], [2.855, 8.096, 10.216], [10.41, 4.787, 8.271], [8.055, 0.409, 9.858], [11.146, 0.857, 7.958], [1.611, 5.869, 7.459], [3.765, 3.063, 7.529], [4.451, 0.302, 1.761], [0.235, 2.449, 3.266], [5.689, 10.869, 8.738], [9.894, 4.836, 2.695], [3.037, 6.701, 3.576], [9.564, 8.483, 0.461], [9.324, 7.503, 2.992], [7.724, 1.543, 4.634], [0.253, 0.289, 5.256], [2.108, 0.201, 3.072], [5.659, 8.472, 4.938], [2.488, 8.343, 7.686], [3.566, 4.405, 4.94], [7.421, 0.881, 2.128], [4.856, 9.648, 10.822], [5.748, 3.515, 5.876], [1.132, 2.614, 9.854], [5.847, 1.239, 11.19], [10.349, 10.856, 10.456], [2.816, 9.304, 4.354], [5.607, 1.121, 6.198], [2.769, 9.322, 1.381], [10.043, 8.86, 5.383], [4.178, 4.68, 9.805], [8.08, 0.575, 7.1], [11.174, 7.75, 7.682]], "Te": [[9.865, 6.376, 1.515], [4.188, 2.473, 5.385], [0.772, 10.556, 11.104], [6.309, 5.608, 0.247], [5.029, 4.354, 8.022], [8.736, 4.122, 8.889], [4.227, 9.619, 8.578], [2.709, 4.727, 11.072], [1.478, 1.641, 8.287], [6.356, 7.949, 3.253], [8.262, 5.787, 5.702], [8.509, 2.408, 2.701], [4.014, 5.082, 3.218], [8.403, 10.543, 2.104], [5.945, 10.441, 5.652], [11.064, 9.447, 6.869], [2.97, 7.699, 5.241]]}}, "run_times": ["melt and quench on the learned potential PET-MAD-S 1.6 (with VASP's single points, to correct its pressure), 6 runs (100 atoms): 7,843 to 10,471 s each on 4 vCPUs (AMD EPYC).", "r²SCAN+rVV10 relaxation in VASP, 6 runs (100 atoms): 884 to 2,819 s each on 16 vCPUs (AMD EPYC).", "r²SCAN response to a field in VASP, 4 runs (100 atoms): 1,398 to 3,571 s each on 16 vCPUs (AMD EPYC, Intel Xeon).", "r²SCAN+rVV10 force constants in VASP, 4 runs (100 atoms): 733 to 999 s each on 16 vCPUs (AMD EPYC).", "r²SCAN+rVV10 elastic constants in VASP, 5 runs (100 atoms): 1,028 to 1,475 s each on 16 vCPUs (AMD EPYC, Intel Xeon).", "HSE06 levels in VASP, 4 runs (100 atoms): 266 to 352 s each on 16 vCPUs (AMD EPYC, Intel Xeon).", "r²SCAN optical spectrum in VASP, 4 runs (100 atoms): 853 to 1,168 s each on 16 vCPUs (AMD EPYC).", "r²SCAN response to a field in VASP (again, by damped steps, as the Born charges had missed their sum rule) (100 atoms): 6,060 s on 16 vCPUs (AMD EPYC).", "r²SCAN+rVV10 elastic constants in VASP, with no result: 1,831 s on 16 vCPUs (AMD EPYC)."]}